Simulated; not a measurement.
{"formula": "SrGaBi2", "space_group": "P4/nmm", "property": "Bader charges", "method": {"name": "r²SCAN+rVV10, with Bader's analysis of the density", "program": "our DFT code", "known_error": "In our tests on over 100 crystals, our DFT code's and VASP's mean charges of an element differed by 0.01 e in the median, and by about 0.3 e at most, in perchlorates, where our DFT code's match a calculation with all the electrons."}, "notes": ["Sites are numbered by element in the order of the structure's list, and are given only where an element's atoms differ by 0.05 e or more.", "A Bader charge is not an oxidation state: in a salt it's usually smaller, and in an alloy it also counts how the atoms share the space.", "Our own script averages the atoms' charges, and gives any maximum of the density on a bond between two like atoms of a non-metal or metalloid to those atoms.", "Electrons between the atoms, as in an electride, count as an atom's unless the density has a maximum there.", "The values leave out spin–orbit coupling."], "structure": {"origin_choice": 2, "cell": {"a": 4.803, "c": 10.501}, "sites": [["Sr", "2c", 0.25, 0.25, 0.2576], ["Ga", "2a", 0.75, 0.25, 0], ["Bi", "2b", 0.75, 0.25, 0.5], ["Bi", "2c", 0.25, 0.25, 0.8453]], "relaxed_in": "r²SCAN+rVV10", "starting_structure": "a calculated one from the Alexandria database"}, "values": {"mean_charges_e": {"Sr": 1.37, "Ga": -0.1, "Bi": -0.64}, "charges_of_unlike_sites_e": {"Bi1": -0.69, "Bi2": -0.59}, "mean_basin_volumes_Å3": {"Sr": 20.7, "Ga": 22.3, "Bi": 39.1}}, "ground_state": {"method": "r²SCAN+rVV10", "program": "our DFT code", "energy_above_hull_meV_per_atom": 90, "magnetic_order": "none"}, "run_times": {"this_property": ["Our DFT code, r²SCAN+rVV10 single point with Bader charges (8 atoms, 384 k-points): 64 s on 4 vCPUs (Intel Xeon)."]}}